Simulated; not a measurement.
{"formula": "CeN", "space_group": "Fm-3m", "property": "surface energy and work function", "of": {"face": "(1 1 1)", "terminations": ["N, with Ce at 1.47 Å beneath it as cut", "Ce, with N at 1.47 Å beneath it as cut"]}, "method": {"name": "r²SCAN on a slab", "program": "dft", "known_error": "In our r²SCAN tests on four faces of Fe and Ni, work functions were 0.25 to 1.0 eV too low, and Fe's mean surface energy matched measurement; other magnets' are untested."}, "notes": ["The slab was started in the crystal's magnetic order, and no other was tried at the face.", "Its f electrons can settle in other orbitals than the crystal's, which isn't checked directly. In our tests that moved a metal's surface energy by about 0.1 J/m², and made an oxide's far too high.", "The surface stress is rough: in our test on one face of a metal, it went from 0.8 to 1.9 N/m with the mesh and the thickness.", "The moments are sizes, for each element's outermost atoms, however deep those lie. Each is within a sphere whose radius is about 0.4 of its atom's shortest bond, so a change in that bond at the face changes the value by that alone.", "The cut breaks 26.8 Ce–Ce (3.59 Å) and 26.8 Ce–N (2.54 Å) bonds per nm², for the two new faces together.", "The slab's two sides differ, so its energy and stress are their means, and any pair of numbers is in the order of the terminations.", "The slab is bare and stoichiometric. A learned potential (PET-OMat) chose its cut and starting positions, from which r²SCAN relaxed it, with its middle held. A reconstruction may have been missed, and no other thickness was tried.", "The remaining notes are on the crystal's structure and ground state.", "r²SCAN leaves the 4f electron of trivalent Ce at the Fermi level, which can make an insulator a metal. A partly filled 4f shell has several states in r²SCAN, and a calculation can end in one that is up to 0.1 eV per atom above the lowest.", "r²SCAN can give a metal moments that are too large, or that the real one lacks, and can choose the wrong order."], "caution": "Some of these results are doubtful; see the notes after them.", "values": {"mean_surface_energy_J_per_m2": 1.87, "work_function_eV": [4.49, 3.46], "mean_tensile_surface_stress_averaged_over_directions_N_per_m": -2.1, "outer_atoms_move_out_from_slab_middle_A": [{"N": -0.74}, {"Ce": -0.12}], "moment_within_spheres_of_topmost_atoms_μB": [{"Ce": 0.02}, {"Ce": 0.92}], "their_moment_within_spheres_in_the_crystal_μB": [{"Ce": 0.6}, {"Ce": 0.6}]}, "structure": {"cell": {"a": 5.08}, "sites": [["Ce", "4a", 0, 0, 0], ["N", "4b", 0.5, 0.5, 0.5]], "relaxed_in": "r²SCAN", "starting_structure": "a measured one from the Crystallography Open Database", "slab": {"atoms": 10, "thickness_A": 14.7, "surface_cell": {"a": 3.59, "b": 3.59, "gamma": 120.0}}}, "ground_state": {"method": "r²SCAN", "program": "dft", "energy_above_hull_meV_per_atom": 0, "magnetic_order": "ferromagnetic", "kind_of_order_is_decided_in_this_method": false}, "notes_on_the_results": {"notes": ["Those differ slightly, which adds to the error of any difference between the runs, and can by itself fail a check.", "Another cut of this face gives 1.65 J/m².", "Another cut of this face gives 1.7 J/m².", "The remaining notes are on the crystal's structure and ground state.", "The magnetic order is undecided, since the lowest states are too close to rank with confidence."]}, "run_times": {"this_property": ["The learned potential PET-OMat, first guess at the structure, which DFT may not use (2 atoms): 11 s on 4 vCPUs (AMD EPYC).", "The learned potential PET-OMat, screening and relaxations of candidate slabs, 3 runs (at most 96 atoms): from 17 s (1 face) to 34 s (7 faces) on 16 vCPUs (AMD EPYC), summing to 68 s.", "r²SCAN relaxation in a fixed cell (12 atoms, 121 k-points, spin-polarised, cell with vacuum, 4 steps): 34 s on 4 vCPUs (Intel Xeon 6975P-C).", "r²SCAN relaxation in a fixed cell, 5 runs (spin-polarised, cell with vacuum): from 42 s (10 atoms, 121 k-points, 5 steps) to 3.2 min (28 atoms, 48 k-points, 6 steps) on 16 vCPUs (Intel Xeon), summing to 10 min.", "r²SCAN single point (12 atoms, 256 k-points, spin-polarised, cell with vacuum): 6.2 min on 4 vCPUs (Intel Xeon Platinum 8488C).", "r²SCAN single point, 4 runs (spin-polarised): from 53 s (2 atoms, 6,656 k-points) to 3.7 min (4 atoms, 3,256 k-points) on 4 vCPUs (Intel Xeon), summing to 8.6 min.", "r²SCAN single point, 6 runs (spin-polarised): from 40 s (10 atoms, 256 k-points, cell with vacuum) to 5.3 min (20 atoms, 144 k-points, cell with vacuum) on 16 vCPUs (Intel Xeon), summing to 13 min.", "Together these used 7.4 vCPU-hours.", "These runs were for 6 cuts of its faces together."]}}